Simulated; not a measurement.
{"material": "amorphous Si₆₆Mg₂₀Ge₁₄ oxide", "nominal_atomic_percent": {"Ge": 5.0, "Mg": 7.14, "O": 64.29, "Si": 23.57}, "how_its_cells_were_made": "The learned potential PET-MAD-S 1.6 cooled 6 melts of about 99 atoms (starting temperature 3700 to 4300 K) at 82 to 95 K/ps, with its pressure corrected to DFT's, to 45% of their starting temperature, and then to 300 K in a few ps. VASP, in r²SCAN+rVV10 without spin, then relaxed each glass's atoms and volume at 0 K. Springs kept the hot anions from pairing. So fast a quench leaves more disorder than a real glass has, and the composition may really crystallise or unmix.", "cell": "Number 5 of 6. One cell's values scatter about the glass's.", "atoms_in_the_cell": {"Ge": 5, "Mg": 7, "O": 65, "Si": 24}, "structure": {"method": "A learned potential's quench, last relaxed in r²SCAN+rVV10 by our DFT code.", "cubic_cell_side_angstrom": 10.937, "positions_angstrom": {"Ge": [[6.39, 4.46, 2.51], [3.03, 3.67, 9.13], [10.1, 3.82, 5.83], [7.06, 1.17, 2.46], [3.35, 0.68, 1.24]], "Mg": [[5.43, 9.47, 1.62], [8.73, 9.71, 0.88], [9.32, 6.04, 0.82], [4.26, 7.21, 2.78], [7.13, 5.38, 8.68], [2.31, 9.8, 3.47], [10.0, 5.24, 9.08]], "O": [[3.16, 10.55, 8.06], [2.14, 0.02, 0.16], [5.12, 5.6, 1.82], [10.55, 10.38, 10.88], [8.43, 3.92, 8.97], [8.12, 6.98, 3.93], [10.15, 2.26, 5.01], [0.87, 1.02, 6.59], [9.04, 1.38, 9.83], [1.77, 3.89, 10.29], [10.89, 5.52, 10.77], [1.51, 5.06, 1.93], [4.92, 7.05, 7.76], [4.8, 0.68, 0.23], [10.85, 3.41, 7.42], [5.66, 9.62, 7.68], [2.62, 6.21, 10.8], [8.37, 4.2, 6.07], [2.93, 7.98, 4.03], [5.29, 1.1, 8.53], [6.28, 2.77, 2.13], [7.23, 7.55, 8.29], [3.28, 8.35, 9.38], [0.85, 10.01, 2.29], [10.4, 3.48, 2.67], [1.64, 1.09, 4.12], [6.4, 7.86, 5.77], [10.43, 6.4, 7.7], [5.86, 5.23, 10.1], [6.23, 2.6, 5.75], [9.11, 7.94, 1.65], [5.97, 4.94, 6.83], [1.74, 3.71, 3.92], [7.04, 10.64, 1.55], [1.17, 7.21, 5.89], [7.44, 5.42, 1.43], [8.1, 9.45, 4.58], [10.45, 10.66, 4.78], [3.67, 6.07, 5.69], [3.86, 10.52, 2.48], [3.54, 4.96, 8.11], [4.67, 0.48, 6.04], [6.73, 2.29, 10.32], [10.4, 8.26, 3.98], [1.38, 8.43, 0.23], [5.9, 8.3, 3.21], [6.47, 7.6, 0.13], [1.04, 8.69, 8.04], [9.9, 8.69, 6.47], [3.21, 8.54, 6.6], [10.86, 1.83, 0.73], [10.27, 5.94, 2.65], [0.56, 1.34, 9.12], [4.0, 2.35, 4.33], [8.21, 9.27, 10.06], [8.81, 3.37, 0.56], [6.45, 4.74, 4.22], [3.94, 8.14, 1.06], [4.25, 2.95, 10.09], [10.8, 4.99, 4.8], [2.83, 2.18, 1.98], [2.44, 2.6, 7.89], [8.79, 1.47, 2.44], [8.51, 6.42, 10.0], [6.21, 0.77, 3.94]], "Si": [[0.45, 4.66, 3.21], [5.25, 1.55, 4.99], [2.85, 7.81, 10.85], [4.48, 5.7, 7.06], [8.23, 2.78, 10.07], [10.52, 0.99, 10.32], [4.67, 10.9, 7.57], [0.92, 2.11, 7.76], [1.01, 9.91, 0.74], [9.49, 7.29, 3.08], [6.05, 8.11, 7.32], [7.07, 8.18, 4.32], [1.44, 5.19, 0.32], [9.68, 9.28, 5.0], [6.82, 4.09, 5.67], [6.15, 6.02, 0.48], [2.62, 9.01, 8.06], [9.72, 2.54, 1.63], [0.13, 7.69, 7.07], [5.27, 1.73, 10.01], [7.69, 7.83, 9.87], [0.29, 1.07, 5.09], [2.71, 7.42, 5.52], [2.55, 2.39, 3.58]]}}, "density": {"method": "The volume that VASP's r²SCAN+rVV10 gave after the learned potential's quench.", "known_error": "It was 4% from the measured density (root mean square) in 45 oxide glasses and dense films.", "g_per_cm3": 2.85}, "thermal_conductivity": {"method": "Calculated by the harmonic theory of Allen and Feldman, in r²SCAN+rVV10 without spin, by our plane-wave PAW DFT code. That relaxed the cell's atoms again at its volume, to 0.003 eV/Å, and found its force constants by perturbation theory, at 500 eV and Γ. They were interpolated to 4×4×4 wavevectors, with the long-ranged forces of the Born charges. A mode's diffusivity sums its couplings to the others by the heat flux, and we gave that sum's delta function a Gaussian's standard deviation of 1.4 meV, which is four spacings of the lower half of the modes. The modes have Bose–Einstein statistics, and the structure is frozen at every temperature. Anharmonicity, the long free paths of sound waves, any electrons' heat and a film's interfaces are left out.", "known_error": "It usually reads low, and it failed its check on films. For about 55 bulk oxide glasses at room temperature, it gave a median 0.8 of the measured value, and 0.65 to 1.1 for eight in ten. About a quarter of those were measured as diffusivities, which we multiplied by our own heat capacities. For 19 oxide and nitride films the median was 0.8 too, but that range was 0.5 to 1.6, and it predicted the changes between one laboratory's films no better than assuming none. In–Zn and In–Ga–Zn oxides read 0.45 to 0.75, and no oxide of Hf or Zr could be checked. Other temperatures are nearly unchecked, and the cold values can be much lower still, as Si₃N₄'s was at 100 K.", "at_300_k_w_per_m_k": 0.943, "along_x_y_and_z_at_300_k_w_per_m_k": [0.971, 0.847, 1.01], "by_temperature_w_per_m_k": {"100 K": 0.491, "150 K": 0.673, "200 K": 0.795, "250 K": 0.88, "300 K": 0.943, "400 K": 1.03, "500 K": 1.08, "600 K": 1.11}}, "dielectric_response": {"method": "Perturbation theory in r²SCAN+rVV10 by our DFT code, on a shifted 2×2×2 mesh, with the ions' part from the harmonic modes at Γ. One soft mode can dominate that part in a cell.", "known_error": "These weren't themselves checked against measurements. In 356 oxide cells both constants were a median 2% above those of a method in VASP, whose static constant erred by about 25% against measured oxides. That one was 1.6 to 1.8 times too high for five of nine films with much La or Zr, and only 0.4 to 0.6 of the four highest measured constants, those of Nb₂O₅, SrTa₂O₆, LaLuO₃ and a bismuth borate.", "electronic_dielectric_constant": 2.49, "static_dielectric_constant": 5.67, "mean_born_charges_e": {"Ge": 3.22, "Mg": 2.06, "O": -1.66, "Si": 3.23}}, "run_times": ["r²SCAN+rVV10 relaxation, perturbation theory with a field and Allen–Feldman sums in our DFT code (101 atoms): 387 s on 16 vCPUs (AMD EPYC)."]}